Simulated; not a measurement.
{"formula": "Y4PSeS2", "space_group": "P2/m", "property": "Bader charges", "method": {"name": "r²SCAN, with Bader's analysis of the density", "program": "our DFT code", "known_error": "In our tests on over 100 crystals, our DFT code's and VASP's mean charges of an element differed by 0.01 e in the median, and by about 0.3 e at most, in perchlorates, where our DFT code's match a calculation with all the electrons."}, "notes": ["Sites are numbered by element in the order of the structure's list, and are given only where an element's atoms differ by 0.05 e or more.", "A Bader charge is not an oxidation state: in a salt it's usually smaller, and in an alloy it also counts how the atoms share the space.", "Our own script averages the atoms' charges, and gives any maximum of the density on a bond between two like atoms of a non-metal or metalloid to those atoms.", "Electrons between the atoms, as in an electride, count as an atom's unless the density has a maximum there."], "values": {"mean_charges_e": {"Y": 1.76, "P": -2.11, "Se": -1.55, "S": -1.68}, "charges_of_unlike_sites_e": {"S1": -1.75, "S2": -1.61}, "mean_basin_volumes_Å3": {"Y": 15.4, "P": 30.1, "Se": 30.7, "S": 27.9}}, "structure": {"cell": {"a": 6.858, "b": 3.973, "c": 6.937, "beta": 109.38}, "sites": [["Y", "2m", 0.258, 0, 0.768], ["Y", "2n", 0.2477, 0.5, 0.2358], ["P", "1a", 0, 0, 0], ["Se", "1f", 0, 0.5, 0.5], ["S", "1e", 0.5, 0.5, 0], ["S", "1g", 0.5, 0, 0.5]], "relaxed_in": "r²SCAN", "starting_structure": "a calculated one from the Alexandria database"}, "ground_state": {"method": "r²SCAN", "program": "our DFT code", "energy_above_hull_meV_per_atom": 11, "magnetic_order": "none"}, "run_times": {"this_property": ["Our DFT code, r²SCAN single point with Bader charges (8 atoms, 490 k-points): 11 s on 16 vCPUs (AMD EPYC)."]}}